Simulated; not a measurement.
{"series": "decomposition of an adsorbed fragment, as the reaction changes (crystal: Si; face: (001)-2×1; cover of the other sites: none; other atom's group: Cl; a guest atom: with one Ge atom just under the site; at the two atoms of one dimer (Si–SiH₂Cl and Si–Cl))", "what_changes": "the reaction", "about": "These values are gathered from the members' own records, and the series may have further members that aren't given here. A pair of members is compared in the methods that have both. The methods disagree on it if two put it in opposite orders, each by more than any stated margin, and it's otherwise too close to tell if one is within that margin. Signs are counted likewise. A percentage is null where the mean size is within the margin. Agreement between methods doesn't show that they're right.", "quantities": [{"quantity": "the barrier from the lowest earlier minimum on the surface to the saddle, in eV", "methods_and_checks": ["Plane-wave PAW DFT on slabs in the DFT code, with no zero-point terms. A learned potential proposed the structures, r²SCAN+rVV10 converged them, and any other method is a single point on those. This sort of step missed our check against measurements. Against a barrier that we estimated from the measured lifetime of SiH₃ on Si(001) and an assumed prefactor, with zero-point terms added and the lowest of our mechanisms, r²SCAN+rVV10 was 0.34 eV too low (36% of its size). On the same structures the error was 0.34 eV (37%) in HSE06-D3(BJ), 0.53 eV (56%) in rev-vdW-DF2, 0.40 eV (43%) in RPBE. RPBE has no dispersion term, so can put a state that dispersion binds, as it does a large adsorbed molecule, far too high. The methods' agreement is therefore also counted without it."], "members": [{"member": "SiH₂Cl* → SiHCl* + H*", "note": "Its own record lists a doubt. In one of its states a bare dimer is flat, and the methods disagree on what that costs.", "r²SCAN+rVV10": 0.91, "HSE06-D3(BJ)": 1.03, "rev-vdW-DF2": 1.02, "RPBE": 1.07}, {"member": "SiH₂Cl* → SiH₂* + Cl*", "note": "Its own record lists a doubt.", "r²SCAN+rVV10": 0.58, "HSE06-D3(BJ)": 0.57, "rev-vdW-DF2": 0.5, "RPBE": 0.72}], "agreement": {"margin": 0.03, "all methods but RPBE": {"on_each_member's_sign": {"agree": 2, "disagree": 0}, "on_each_pair's_order": {"agree": 1, "disagree": 0}}, "all methods": {"on_each_member's_sign": {"agree": 2, "disagree": 0}, "on_each_pair's_order": {"agree": 1, "disagree": 0}}, "HSE06-D3(BJ) against r²SCAN+rVV10": {"on_each_member's_sign": {"agree": 2, "disagree": 0}, "on_each_pair's_order": {"agree": 1, "disagree": 0}, "mean_difference": 0.055, "mean_absolute_difference_as_percent_of_the_mean_size": 8.7, "mean_absolute_difference_in_changes_between_members_as_percent_of_their_mean_size": 39.4}, "rev-vdW-DF2 against r²SCAN+rVV10": {"on_each_member's_sign": {"agree": 2, "disagree": 0}, "on_each_pair's_order": {"agree": 1, "disagree": 0}, "mean_difference": 0.015, "mean_absolute_difference_as_percent_of_the_mean_size": 12.8, "mean_absolute_difference_in_changes_between_members_as_percent_of_their_mean_size": 57.6}, "RPBE against r²SCAN+rVV10": {"on_each_member's_sign": {"agree": 2, "disagree": 0}, "on_each_pair's_order": {"agree": 1, "disagree": 0}, "mean_difference": 0.15, "mean_absolute_difference_as_percent_of_the_mean_size": 20.1, "mean_absolute_difference_in_changes_between_members_as_percent_of_their_mean_size": 6.1}}}, {"quantity": "the largest rise on the whole way from the reactants to the products, any desorption included, in eV", "methods_and_checks": ["Plane-wave PAW DFT on slabs in the DFT code, with no zero-point terms. A learned potential proposed the structures, r²SCAN+rVV10 converged them, and any other method is a single point on those. This sort of step missed our check against measurements. Against a barrier that we estimated from the measured lifetime of SiH₃ on Si(001) and an assumed prefactor, with zero-point terms added and the lowest of our mechanisms, r²SCAN+rVV10 was 0.34 eV too low (36% of its size). On the same structures the error was 0.34 eV (37%) in HSE06-D3(BJ), 0.53 eV (56%) in rev-vdW-DF2, 0.40 eV (43%) in RPBE. RPBE has no dispersion term, so can put a state that dispersion binds, as it does a large adsorbed molecule, far too high. The methods' agreement is therefore also counted without it."], "members": [{"member": "SiH₂Cl* → SiHCl* + H*", "note": "Its own record lists a doubt. In one of its states a bare dimer is flat, and the methods disagree on what that costs.", "r²SCAN+rVV10": 0.91, "HSE06-D3(BJ)": 1.03, "rev-vdW-DF2": 1.02, "RPBE": 1.07}, {"member": "SiH₂Cl* → SiH₂* + Cl*", "note": "Its own record lists a doubt.", "r²SCAN+rVV10": 0.58, "HSE06-D3(BJ)": 0.57, "rev-vdW-DF2": 0.5, "RPBE": 0.72}], "agreement": {"margin": 0.03, "all methods but RPBE": {"on_each_member's_sign": {"agree": 2, "disagree": 0}, "on_each_pair's_order": {"agree": 1, "disagree": 0}}, "all methods": {"on_each_member's_sign": {"agree": 2, "disagree": 0}, "on_each_pair's_order": {"agree": 1, "disagree": 0}}, "HSE06-D3(BJ) against r²SCAN+rVV10": {"on_each_member's_sign": {"agree": 2, "disagree": 0}, "on_each_pair's_order": {"agree": 1, "disagree": 0}, "mean_difference": 0.055, "mean_absolute_difference_as_percent_of_the_mean_size": 8.7, "mean_absolute_difference_in_changes_between_members_as_percent_of_their_mean_size": 39.4}, "rev-vdW-DF2 against r²SCAN+rVV10": {"on_each_member's_sign": {"agree": 2, "disagree": 0}, "on_each_pair's_order": {"agree": 1, "disagree": 0}, "mean_difference": 0.015, "mean_absolute_difference_as_percent_of_the_mean_size": 12.8, "mean_absolute_difference_in_changes_between_members_as_percent_of_their_mean_size": 57.6}, "RPBE against r²SCAN+rVV10": {"on_each_member's_sign": {"agree": 2, "disagree": 0}, "on_each_pair's_order": {"agree": 1, "disagree": 0}, "mean_difference": 0.15, "mean_absolute_difference_as_percent_of_the_mean_size": 20.1, "mean_absolute_difference_in_changes_between_members_as_percent_of_their_mean_size": 6.1}}}, {"quantity": "the reaction energy, in eV", "methods_and_checks": ["Plane-wave PAW DFT on slabs in the DFT code, with no zero-point terms. A learned potential proposed the structures, r²SCAN+rVV10 converged them, and any other method is a single point on those. This sort of step missed our check against measurements. Against a barrier that we estimated from the measured lifetime of SiH₃ on Si(001) and an assumed prefactor, with zero-point terms added and the lowest of our mechanisms, r²SCAN+rVV10 was 0.34 eV too low (36% of its size). On the same structures the error was 0.34 eV (37%) in HSE06-D3(BJ), 0.53 eV (56%) in rev-vdW-DF2, 0.40 eV (43%) in RPBE. RPBE has no dispersion term, so can put a state that dispersion binds, as it does a large adsorbed molecule, far too high. The methods' agreement is therefore also counted without it."], "members": [{"member": "SiH₂Cl* → SiHCl* + H*", "note": "Its own record lists a doubt. In one of its states a bare dimer is flat, and the methods disagree on what that costs.", "r²SCAN+rVV10": -0.95, "HSE06-D3(BJ)": -0.87, "rev-vdW-DF2": -0.82, "RPBE": -0.86}, {"member": "SiH₂Cl* → SiH₂* + Cl*", "note": "Its own record lists a doubt.", "r²SCAN+rVV10": -0.84, "HSE06-D3(BJ)": -0.79, "rev-vdW-DF2": -0.75, "RPBE": -0.72}], "agreement": {"margin": 0.03, "all methods but RPBE": {"on_each_member's_sign": {"agree": 2, "disagree": 0}, "on_each_pair's_order": {"agree": 1, "disagree": 0}}, "all methods": {"on_each_member's_sign": {"agree": 2, "disagree": 0}, "on_each_pair's_order": {"agree": 1, "disagree": 0}}, "HSE06-D3(BJ) against r²SCAN+rVV10": {"on_each_member's_sign": {"agree": 2, "disagree": 0}, "on_each_pair's_order": {"agree": 1, "disagree": 0}, "mean_difference": 0.065, "mean_absolute_difference_as_percent_of_the_mean_size": 7.3, "mean_absolute_difference_in_changes_between_members_as_percent_of_their_mean_size": 27.3}, "rev-vdW-DF2 against r²SCAN+rVV10": {"on_each_member's_sign": {"agree": 2, "disagree": 0}, "on_each_pair's_order": {"agree": 1, "disagree": 0}, "mean_difference": 0.11, "mean_absolute_difference_as_percent_of_the_mean_size": 12.3, "mean_absolute_difference_in_changes_between_members_as_percent_of_their_mean_size": 36.4}, "RPBE against r²SCAN+rVV10": {"on_each_member's_sign": {"agree": 2, "disagree": 0}, "on_each_pair's_order": {"agree": 1, "disagree": 0}, "mean_difference": 0.105, "mean_absolute_difference_as_percent_of_the_mean_size": 11.7, "mean_absolute_difference_in_changes_between_members_as_percent_of_their_mean_size": 27.3}}}]}